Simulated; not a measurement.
{"formula": "Ir4GeSi3", "space_group": "Pm", "property": "orbital make-up of the electronic states", "method": {"name": "r²SCAN, with Löwdin's projections of the states", "program": "our DFT code", "known_error": "In our tests on 61 crystals, our DFT code and VASP agreed within 0.05 eV on a centre and 1 point on a share nine times in ten, but another choice of orbitals often changes a share by 10 to 60% of itself, and typically moves a centre by 0.1 eV, or by 0.3 for an early metal's d and 0.7 for a metal's p."}, "notes": ["Our DFT code projects the states on free atoms' orbitals, made orthogonal by Löwdin's method, and our own script averages over energy, so counts and shares are approximate.", "A shell's centre is the mean energy of the middle 80% of its filled states, over all its element's atoms, and its marks are the means around their 10% and 90% points. Its count includes its share of the bonds, so a formally empty shell has one too.", "Energies are from the Fermi level, and states are counted down to −12 eV, or −17 for Ge 4s, Ge 4p and Si 3p. A shell may have gaps between its marks, so its centre is a mean and needn't be a level. Weight in a distant band can pull a mark far out, and the centre too.", "Densities of states are of both spins, and are converged to about 5%, except beside narrow peaks and in dips. Those at the Fermi level are averaged over about 0.1 eV, so beside a steep edge they take in its tail.", "The rest of the states lies in shells that aren't named, such as most elements' outer s, or in no orbital, as between the atoms. Most metals' empty p shells aren't projected on, so their neighbours' counts and shares take in part of that weight.", "These states are calculated without spin–orbit coupling, which would split Ir 5d."], "values": {"filled_shells": {"Ir 5d": {"electrons_per_atom": 8.1, "centre_eV": -3.27, "lower_mark_eV": -6.3, "upper_mark_eV": -0.8}, "Ge 4s": {"electrons_per_atom": 1.4, "centre_eV": -9.54, "lower_mark_eV": -11.9, "upper_mark_eV": -4.0}, "Ge 4p": {"electrons_per_atom": 2.7, "centre_eV": -4.48, "lower_mark_eV": -8.4, "upper_mark_eV": -1.3}, "Si 3p": {"electrons_per_atom": 2.7, "centre_eV": -4.55, "lower_mark_eV": -8.4, "upper_mark_eV": -1.3}}, "states_at_the_fermi_level_per_eV_per_atom": 0.46, "mean_states_per_eV_per_atom_in_ranges_from_the_fermi_level": {"−1.5 to 0 eV": 0.69, "−0.3 to 0 eV": 0.63, "0 to 0.3 eV": 0.31, "0 to 1.5 eV": 0.18}, "shares_at_the_fermi_level_percent": {"Ir 5d": 62, "Si 3p": 19, "Ge 4p": 7, "Ge 4s": 1, "the rest": 10}, "states_at_the_fermi_level_per_eV_per_atom_of_its_element": {"Ir 5d": 0.57, "Ge 4s": 0.049, "Ge 4p": 0.26, "Si 3p": 0.24}}, "structure": {"cell": {"a": 5.542, "b": 3.358, "c": 6.247, "beta": 89.9}, "sites": [["Ir", "1a", 0, 0, 0], ["Ir", "1a", 0.4963, 0, 0.0842], ["Ir", "1b", 0.0036, 0.5, 0.6007], ["Ir", "1b", 0.4947, 0.5, 0.5063], ["Ge", "1a", 0.8142, 0, 0.3663], ["Si", "1a", 0.3173, 0, 0.7292], ["Si", "1b", 0.1852, 0.5, 0.2271], ["Si", "1b", 0.6801, 0.5, 0.8635]], "relaxed_in": "r²SCAN", "starting_structure": "a calculated one from the Open Quantum Materials Database"}, "ground_state": {"method": "r²SCAN", "program": "our DFT code", "energy_above_hull_meV_per_atom": 20, "magnetic_order": "none"}, "notes_on_the_results": {"notes": ["Within 1.5 eV of the Fermi level the density of states, per eV and atom and averaged over about 0.1 eV, is highest (0.91) at −1.10 eV. Within 1.5 eV of the Fermi level it is lowest (0.13) at +1.15 eV."]}, "run_times": {"this_property": ["Our DFT code, r²SCAN single point with density of states (8 atoms, 462 k-points, 2,640-point k-mesh for the density of states): 58 s on 16 vCPUs (AMD EPYC)."]}}